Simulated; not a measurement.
{"material": "amorphous Ca₀.₇Si₀.₃O₁.₃ on GaN", "family": "amorphous insulators on GaN and silicon carbide", "design": {"channel": "GaN", "host": "Ca", "guest": "Si", "share": 0.3, "nitrogen": 0}, "what": "one periodic stack of amorphous Ca₀.₇Si₀.₃O₁.₃ and GaN(0001), with two interfaces", "formula": "Ca35Ga120H18N120O74Si15", "method": "Quenched from the melt with the learned potential PET-MAD, and partly relaxed in r²SCAN with the channel's inner planes held. The barriers use this stack's line-up, HSE06 edges for the channel, and dielectric-dependent PBE0 edges for the vibrating glass. The channel is two mirrored halves, whose backs are capped with hydrogen and face each other across a gap.", "check_against_measurements": {"summary": "Barriers for holes were compared with 18 photoemission values from three groups, mostly of simple oxides on GaN. A change of insulator within one group's values was 0.63 eV off, against 1.03 eV for predicting no change, but among the metal oxides alone it was hardly better than predicting no change. Barriers for electrons failed the same check (1.6 eV off, no better than no change), and oxynitrides, the interface's own dipole and the other properties are unchecked.", "properties": {"barrier for holes": {"bar": "missed, with an error in a change of 0.63 eV, where 0.5 was allowed and predicting no change gives 1.03", "least_change_taken_as_resolved": "0.65 eV"}}, "failed": {"barrier for electrons": "an error in a change of 1.63 eV, against a bar of 0.50 and 1.60 for predicting no change"}}, "known_limit": "Against 12 measured cases on GaN and SiC, ten of this method's conduction edges were within about 0.8 eV, as often high as low. MgO's was about 3 eV too low, and that of an oxide of Al and Ti 1.5 eV too high. So a change in the barrier for electrons between insulators was no better than predicting none.", "caveats": ["By our own rule, a cell is partly crystallised if its cations' strongest Bragg peak is over half a perfect crystal's. Glassy ones have 0.15 to 0.4 of it, and some lie between.", "The hybrid's gaps of these glasses can miss those of real films by about 2 eV either way. Silica's is 9.9 eV against a measured 8.9 (Afanas'ev and Stesmans, 2000), and MgO's barriers on GaN are 2.3 eV for holes and 0.1 for electrons, against a measured 1.2 and 2.8 (Supardan and colleagues, 2019)."], "quench_ps": 13.8, "partly_crystallised": false, "strongest_bragg_peak_of_the_cations": 0.205, "barriers_ev": {"electrons": 2.714, "holes": 0.467}, "r2scan_gap_at_one_k_point_ev": 1.253, "largest_force_left_ev_angstrom": 0.062, "structure_from_learned_potential": {"lattice_angstrom": [[9.567, 5.524, 0.0], [-9.567, 5.524, 0.0], [0.0, 0.0, 49.218]], "sites_fractional": [["Ga", 0.0053, 0.503, 0.5698], ["Ga", 0.1669, 0.8322, 0.569], ["Ga", 0.9988, 0.9942, 0.5739], ["Ga", 0.1673, 0.3302, 0.5619], ["Ga", 0.3327, 0.6671, 0.5668], ["Ga", 0.3372, 0.1726, 0.5712], ["Ga", 0.5029, 0.5011, 0.5704], ["Ga", 0.668, 0.8305, 0.5709], ["Ga", 0.5008, 0.0027, 0.5628], ["Ga", 0.6641, 0.3353, 0.5733], ["Ga", 0.8394, 0.6637, 0.5733], ["Ga", 0.8356, 0.1686, 0.5722], ["N", 0.1685, 0.6674, 0.5554], ["N", 0.3332, 0.0022, 0.5567], ["N", 0.1639, 0.1615, 0.557], ["N", 0.3345, 0.5004, 0.5561], ["N", 0.5021, 0.834, 0.5567], ["N", 0.5011, 0.3369, 0.5568], ["N", 0.671, 0.6668, 0.558], ["N", 0.8329, 0.9991, 0.5588], ["N", 0.6689, 0.1695, 0.5576], ["N", 0.8356, 0.4954, 0.5577], ["N", 0.0015, 0.8318, 0.5573], ["N", 0.0014, 0.3343, 0.5568], ["Ga", 0.1657, 0.6666, 0.5164], ["Ga", 0.3314, 0.0003, 0.5166], ["Ga", 0.1657, 0.1628, 0.5169], ["Ga", 0.3355, 0.5009, 0.516], ["Ga", 0.5015, 0.8329, 0.5162], ["Ga", 0.5008, 0.3339, 0.5177], ["Ga", 0.6685, 0.6667, 0.5181], ["Ga", 0.8341, 1.0, 0.5186], ["Ga", 0.6694, 0.1701, 0.5173], ["Ga", 0.833, 0.4998, 0.5182], ["Ga", 0.9988, 0.8326, 0.518], ["Ga", 0.9981, 0.3336, 0.5166], ["N", 0.0, 0.5, 0.5043], ["N", 0.1667, 0.8333, 0.5043], ["N", 0.0, 0.0, 0.5043], ["N", 0.1667, 0.3333, 0.5043], ["N", 0.3333, 0.6667, 0.5043], ["N", 0.3333, 0.1667, 0.5043], ["N", 0.5, 0.5, 0.5043], ["N", 0.6667, 0.8333, 0.5043], ["N", 0.5, 0.0, 0.5043], ["N", 0.6667, 0.3333, 0.5043], ["N", 0.8333, 0.6667, 0.5043], ["N", 0.8333, 0.1667, 0.5043], ["Ga", 0.0, 0.5, 0.4645], ["Ga", 0.1667, 0.8333, 0.4645], ["Ga", 0.0, 0.0, 0.4645], ["Ga", 0.1667, 0.3333, 0.4645], ["Ga", 0.3333, 0.6667, 0.4645], ["Ga", 0.3333, 0.1667, 0.4645], ["Ga", 0.5, 0.5, 0.4645], ["Ga", 0.6667, 0.8333, 0.4645], ["Ga", 0.5, 0.0, 0.4645], ["Ga", 0.6667, 0.3333, 0.4645], ["Ga", 0.8333, 0.6667, 0.4645], ["Ga", 0.8333, 0.1667, 0.4645], ["N", 0.1667, 0.6667, 0.4515], ["N", 0.3333, 1.0, 0.4515], ["N", 0.1667, 0.1667, 0.4515], ["N", 0.3333, 0.5, 0.4515], ["N", 0.5, 0.8333, 0.4515], ["N", 0.5, 0.3333, 0.4515], ["N", 0.6667, 0.6667, 0.4515], ["N", 0.8333, 1.0, 0.4515], ["N", 0.6667, 0.1667, 0.4515], ["N", 0.8333, 0.5, 0.4515], ["N", 0.0, 0.8333, 0.4515], ["N", 1.0, 0.3333, 0.4515], ["Ga", 0.1667, 0.6667, 0.4118], ["Ga", 0.3333, 1.0, 0.4118], ["Ga", 0.1667, 0.1667, 0.4118], ["Ga", 0.3333, 0.5, 0.4118], ["Ga", 0.5, 0.8333, 0.4118], ["Ga", 0.5, 0.3333, 0.4118], ["Ga", 0.6667, 0.6667, 0.4118], ["Ga", 0.8333, 1.0, 0.4118], ["Ga", 0.6667, 0.1667, 0.4118], ["Ga", 0.8333, 0.5, 0.4118], ["Ga", 0.0, 0.8333, 0.4118], ["Ga", 1.0, 0.3333, 0.4118], ["N", 0.0, 0.5, 0.3988], ["N", 0.1667, 0.8333, 0.3988], ["N", 0.0, 0.0, 0.3988], ["N", 0.1667, 0.3333, 0.3988], ["N", 0.3333, 0.6667, 0.3988], ["N", 0.3333, 0.1667, 0.3988], ["N", 0.5, 0.5, 0.3988], ["N", 0.6667, 0.8333, 0.3988], ["N", 0.5, 0.0, 0.3988], ["N", 0.6667, 0.3333, 0.3988], ["N", 0.8333, 0.6667, 0.3988], ["N", 0.8333, 0.1667, 0.3988], ["Ga", 0.0, 0.5, 0.359], ["Ga", 0.1667, 0.8333, 0.359], ["Ga", 0.0, 0.0, 0.359], ["Ga", 0.1667, 0.3333, 0.359], ["Ga", 0.3333, 0.6667, 0.359], ["Ga", 0.3333, 0.1667, 0.359], ["Ga", 0.5, 0.5, 0.359], ["Ga", 0.6667, 0.8333, 0.359], ["Ga", 0.5, 0.0, 0.359], ["Ga", 0.6667, 0.3333, 0.359], ["Ga", 0.8333, 0.6667, 0.359], ["Ga", 0.8333, 0.1667, 0.359], ["N", 0.1667, 0.6667, 0.346], ["N", 0.3333, 1.0, 0.346], ["N", 0.1667, 0.1667, 0.346], ["N", 0.3333, 0.5, 0.346], ["N", 0.5, 0.8333, 0.346], ["N", 0.5, 0.3333, 0.346], ["N", 0.6667, 0.6667, 0.346], ["N", 0.8333, 1.0, 0.346], ["N", 0.6667, 0.1667, 0.346], ["N", 0.8333, 0.5, 0.346], ["N", 0.0, 0.8333, 0.346], ["N", 1.0, 0.3333, 0.346], ["H", 0.3333, 1.0, 0.3253], ["H", 0.1667, 0.1667, 0.3253], ["H", 0.3333, 0.5, 0.3253], ["H", 0.5, 0.8333, 0.3253], ["H", 0.6667, 0.6667, 0.3253], ["H", 0.6667, 0.1667, 0.3253], ["H", 0.8333, 0.5, 0.3253], ["H", 0.0, 0.8333, 0.3253], ["H", 1.0, 0.3333, 0.3253], ["Ga", 0.9998, 0.5085, 0.9992], ["Ga", 0.1749, 0.8326, 0.0085], ["Ga", 0.001, 0.9925, 0.9979], ["Ga", 0.1693, 0.3329, 0.9973], ["Ga", 0.34, 0.6607, 0.996], ["Ga", 0.3332, 0.1699, 0.9973], ["Ga", 0.5192, 0.5, 0.0009], ["Ga", 0.6649, 0.8335, 0.997], ["Ga", 0.4965, 0.9928, 0.0012], ["Ga", 0.6616, 0.3175, 0.9992], ["Ga", 0.827, 0.6587, 0.0061], ["Ga", 0.8373, 0.1633, 0.0006], ["N", 0.1741, 0.664, 0.0131], ["N", 0.3326, 0.0058, 0.0144], ["N", 0.1635, 0.1632, 0.0116], ["N", 0.3422, 0.4956, 0.0111], ["N", 0.498, 0.8257, 0.0129], ["N", 0.5018, 0.3249, 0.0134], ["N", 0.6713, 0.6744, 0.0147], ["N", 0.8366, 0.995, 0.0121], ["N", 0.6673, 0.1583, 0.0137], ["N", 0.8262, 0.4905, 0.013], ["N", 0.0003, 0.8247, 0.0133], ["N", 0.0039, 0.3397, 0.0115], ["Ga", 0.1685, 0.6638, 0.0533], ["Ga", 0.336, 0.004, 0.0538], ["Ga", 0.1668, 0.1668, 0.0515], ["Ga", 0.3342, 0.4994, 0.0514], ["Ga", 0.4996, 0.8313, 0.0521], ["Ga", 0.4999, 0.3317, 0.0526], ["Ga", 0.6653, 0.6682, 0.0538], ["Ga", 0.833, 0.9984, 0.0519], ["Ga", 0.667, 0.1656, 0.0529], ["Ga", 0.8321, 0.4967, 0.0533], ["Ga", 0.9994, 0.8342, 0.0541], ["Ga", 0.0012, 0.3338, 0.0518], ["N", 0.0, 0.5, 0.0658], ["N", 0.1667, 0.8333, 0.0658], ["N", 0.0, 0.0, 0.0658], ["N", 0.1667, 0.3333, 0.0658], ["N", 0.3333, 0.6667, 0.0658], ["N", 0.3333, 0.1667, 0.0658], ["N", 0.5, 0.5, 0.0658], ["N", 0.6667, 0.8333, 0.0658], ["N", 0.5, 0.0, 0.0658], ["N", 0.6667, 0.3333, 0.0658], ["N", 0.8333, 0.6667, 0.0658], ["N", 0.8333, 0.1667, 0.0658], ["Ga", 0.0, 0.5, 0.1055], ["Ga", 0.1667, 0.8333, 0.1055], ["Ga", 0.0, 0.0, 0.1055], ["Ga", 0.1667, 0.3333, 0.1055], ["Ga", 0.3333, 0.6667, 0.1055], ["Ga", 0.3333, 0.1667, 0.1055], ["Ga", 0.5, 0.5, 0.1055], ["Ga", 0.6667, 0.8333, 0.1055], ["Ga", 0.5, 0.0, 0.1055], ["Ga", 0.6667, 0.3333, 0.1055], ["Ga", 0.8333, 0.6667, 0.1055], ["Ga", 0.8333, 0.1667, 0.1055], ["N", 0.1667, 0.6667, 0.1185], ["N", 0.3333, 1.0, 0.1185], ["N", 0.1667, 0.1667, 0.1185], ["N", 0.3333, 0.5, 0.1185], ["N", 0.5, 0.8333, 0.1185], ["N", 0.5, 0.3333, 0.1185], ["N", 0.6667, 0.6667, 0.1185], ["N", 0.8333, 1.0, 0.1185], ["N", 0.6667, 0.1667, 0.1185], ["N", 0.8333, 0.5, 0.1185], ["N", 0.0, 0.8333, 0.1185], ["N", 1.0, 0.3333, 0.1185], ["Ga", 0.1667, 0.6667, 0.1583], ["Ga", 0.3333, 1.0, 0.1583], ["Ga", 0.1667, 0.1667, 0.1583], ["Ga", 0.3333, 0.5, 0.1583], ["Ga", 0.5, 0.8333, 0.1583], ["Ga", 0.5, 0.3333, 0.1583], ["Ga", 0.6667, 0.6667, 0.1583], ["Ga", 0.8333, 1.0, 0.1583], ["Ga", 0.6667, 0.1667, 0.1583], ["Ga", 0.8333, 0.5, 0.1583], ["Ga", 0.0, 0.8333, 0.1583], ["Ga", 1.0, 0.3333, 0.1583], ["N", 0.0, 0.5, 0.1713], ["N", 0.1667, 0.8333, 0.1713], ["N", 0.0, 0.0, 0.1713], ["N", 0.1667, 0.3333, 0.1713], ["N", 0.3333, 0.6667, 0.1713], ["N", 0.3333, 0.1667, 0.1713], ["N", 0.5, 0.5, 0.1713], ["N", 0.6667, 0.8333, 0.1713], ["N", 0.5, 0.0, 0.1713], ["N", 0.6667, 0.3333, 0.1713], ["N", 0.8333, 0.6667, 0.1713], ["N", 0.8333, 0.1667, 0.1713], ["Ga", 0.0, 0.5, 0.2111], ["Ga", 0.1667, 0.8333, 0.2111], ["Ga", 0.0, 0.0, 0.2111], ["Ga", 0.1667, 0.3333, 0.2111], ["Ga", 0.3333, 0.6667, 0.2111], ["Ga", 0.3333, 0.1667, 0.2111], ["Ga", 0.5, 0.5, 0.2111], ["Ga", 0.6667, 0.8333, 0.2111], ["Ga", 0.5, 0.0, 0.2111], ["Ga", 0.6667, 0.3333, 0.2111], ["Ga", 0.8333, 0.6667, 0.2111], ["Ga", 0.8333, 0.1667, 0.2111], ["N", 0.1667, 0.6667, 0.2241], ["N", 0.3333, 1.0, 0.2241], ["N", 0.1667, 0.1667, 0.2241], ["N", 0.3333, 0.5, 0.2241], ["N", 0.5, 0.8333, 0.2241], ["N", 0.5, 0.3333, 0.2241], ["N", 0.6667, 0.6667, 0.2241], ["N", 0.8333, 1.0, 0.2241], ["N", 0.6667, 0.1667, 0.2241], ["N", 0.8333, 0.5, 0.2241], ["N", 0.0, 0.8333, 0.2241], ["N", 1.0, 0.3333, 0.2241], ["H", 0.3333, 1.0, 0.2448], ["H", 0.1667, 0.1667, 0.2448], ["H", 0.3333, 0.5, 0.2448], ["H", 0.5, 0.8333, 0.2448], ["H", 0.6667, 0.6667, 0.2448], ["H", 0.6667, 0.1667, 0.2448], ["H", 0.8333, 0.5, 0.2448], ["H", 0.0, 0.8333, 0.2448], ["H", 1.0, 0.3333, 0.2448], ["Ca", 0.8588, 0.7872, 0.6413], ["Si", 0.922, 0.4025, 0.8475], ["O", 0.7477, 0.7622, 0.6833], ["O", 0.3937, 0.9218, 0.8515], ["Ca", 0.104, 0.478, 0.9409], ["Ca", 0.305, 0.6465, 0.8358], ["O", 0.9268, 0.6431, 0.7812], ["O", 0.6734, 0.2734, 0.9614], ["O", 0.9985, 0.9715, 0.6098], ["O", 0.4739, 0.525, 0.6068], ["Ca", 0.7885, 0.6031, 0.8804], ["O", 0.6732, 0.2849, 0.7557], ["O", 0.1717, 0.3367, 0.9597], ["O", 0.9255, 0.1039, 0.6598], ["Si", 0.7594, 0.2098, 0.9438], ["Si", 0.6113, 0.8464, 0.8], ["Si", 0.5244, 0.0771, 0.6787], ["O", 0.9752, 0.044, 0.9051], ["O", 0.3422, 0.2006, 0.9603], ["Si", 0.3157, 0.9991, 0.7246], ["O", 0.047, 0.9454, 0.6665], ["O", 0.2697, 0.8728, 0.9201], ["O", 0.3337, 0.18, 0.6069], ["O", 0.9491, 0.3857, 0.6638], ["Ca", 0.7603, 0.4906, 0.9415], ["Si", 0.1926, 0.6773, 0.6195], ["O", 0.4932, 0.1914, 0.6658], ["Ca", 0.4562, 0.205, 0.7719], ["Ca", 0.9505, 0.8907, 0.7136], ["Ca", 0.8662, 0.1423, 0.8188], ["Ca", 0.5417, 0.1788, 0.8517], ["O", 0.0266, 0.8939, 0.8651], ["O", 0.8747, 0.8897, 0.7577], ["Ca", 0.1636, 0.7633, 0.7642], ["Si", 0.0635, 0.0996, 0.671], ["Ca", 0.0775, 0.7892, 0.9444], ["O", 0.6572, 0.1517, 0.6998], ["Ca", 0.8368, 0.4539, 0.6326], ["O", 0.2169, 0.8188, 0.8109], ["O", 0.9422, 0.3768, 0.8157], ["O", 0.46, 0.0867, 0.8099], ["O", 0.1916, 0.686, 0.6514], ["O", 0.9168, 0.5455, 0.8528], ["Si", 0.8679, 0.0297, 0.7627], ["Ca", 0.9064, 0.2279, 0.6999], ["O", 0.4105, 0.1575, 0.8914], ["O", 0.3825, 0.9689, 0.7518], ["O", 0.5922, 0.7022, 0.7902], ["O", 0.064, 0.5287, 0.6069], ["Ca", 0.4763, 0.339, 0.6375], ["O", 0.508, 0.6807, 0.8554], ["O", 0.9715, 0.1048, 0.8552], ["O", 0.8114, 0.5757, 0.6677], ["O", 0.0116, 0.9521, 0.9618], ["O", 0.8408, 0.1572, 0.9635], ["Ca", 0.6301, 0.3375, 0.7131], ["Ca", 0.6228, 0.0698, 0.7445], ["O", 0.622, 0.8043, 0.6086], ["Ca", 0.8993, 0.4294, 0.7711], ["O", 0.8285, 0.0828, 0.7357], ["O", 0.4612, 0.8408, 0.8056], ["O", 0.1541, 0.5485, 0.7653], ["Ca", 0.3081, 0.3108, 0.7037], ["Ca", 0.4483, 0.107, 0.9355], ["Si", 0.4452, 0.3213, 0.8893], ["O", 0.2719, 0.447, 0.824], ["Si", 0.9467, 0.9751, 0.8747], ["Ca", 0.3819, 0.7565, 0.6799], ["O", 0.7372, 0.676, 0.8401], ["Ca", 0.4128, 0.4456, 0.9435], ["O", 0.7719, 0.8573, 0.8775], ["Ca", 0.2011, 0.0039, 0.6319], ["Ca", 0.0168, 0.5792, 0.688], ["O", 0.6438, 0.3365, 0.609], ["Ca", 0.8198, 0.8587, 0.9337], ["Ca", 0.144, 0.1511, 0.9374], ["O", 0.5385, 0.9701, 0.6583], ["O", 0.7724, 0.2555, 0.8556], ["Si", 0.4793, 0.6628, 0.6205], ["O", 0.0713, 0.1303, 0.7032], ["O", 0.8546, 0.6465, 0.6088], ["O", 0.7704, 0.5968, 0.7201], ["O", 0.4696, 0.3516, 0.8569], ["O", 0.1495, 0.8911, 0.7259], ["O", 0.8758, 0.3385, 0.9251], ["O", 0.386, 0.9637, 0.6977], ["Ca", 0.7463, 0.6554, 0.7636], ["O", 0.4417, 0.965, 0.9668], ["O", 0.6049, 0.5126, 0.9678], ["Ca", 0.0449, 0.3096, 0.6357], ["O", 0.2019, 0.8162, 0.6055], ["O", 0.2188, 0.4077, 0.7308], ["O", 0.6455, 0.8207, 0.9604], ["O", 0.4251, 0.3754, 0.7825], ["O", 0.0396, 0.3963, 0.8676], ["O", 0.5509, 0.4691, 0.6878], ["Ca", 0.8586, 0.1897, 0.8904], ["Ca", 0.7282, 0.0153, 0.6364], ["O", 0.8778, 0.6974, 0.9209], ["O", 0.8524, 0.1949, 0.6082], ["Si", 0.38, 0.9251, 0.8184], ["O", 0.3383, 0.673, 0.6062], ["O", 0.3778, 0.1692, 0.7246], ["O", 0.9827, 0.43, 0.725], ["O", 0.9951, 0.5712, 0.9644], ["O", 0.2052, 0.2259, 0.6567], ["O", 0.3226, 0.6307, 0.9588], ["Si", 0.6726, 0.7714, 0.8507], ["Ca", 0.2189, 0.3699, 0.779], ["O", 0.5844, 0.4272, 0.9071], ["Ca", 0.9693, 0.7241, 0.8229], ["Ca", 0.4964, 0.4979, 0.8199], ["Ca", 0.1889, 0.3143, 0.8592], ["O", 0.7028, 0.8991, 0.8289], ["O", 0.3093, 0.3283, 0.9017], ["Si", 0.1516, 0.5079, 0.733], ["Si", 0.7109, 0.6038, 0.6895], ["Ca", 0.2417, 0.9314, 0.8803], ["O", 0.712, 0.9845, 0.7812], ["Ca", 0.4687, 0.8378, 0.9381], ["O", 0.2233, 0.6431, 0.713], ["O", 0.4593, 0.6532, 0.6517], ["O", 0.9869, 0.1504, 0.7816], ["O", 0.6562, 0.0897, 0.9224]]}, "structure_after_r2scan": {"lattice_angstrom": [[9.567, 5.524, 0.0], [-9.567, 5.524, 0.0], [0.0, 0.0, 49.218]], "sites_fractional": [["Ga", 0.0051, 0.5055, 0.5701], ["Ga", 0.1663, 0.8353, 0.5696], ["Ga", 0.9995, 0.9968, 0.5741], ["Ga", 0.1677, 0.3313, 0.5628], ["Ga", 0.3316, 0.6688, 0.5672], ["Ga", 0.3356, 0.1766, 0.5714], ["Ga", 0.5025, 0.5038, 0.5711], ["Ga", 0.6674, 0.8332, 0.5711], ["Ga", 0.5, 0.0041, 0.5635], ["Ga", 0.6629, 0.337, 0.5739], ["Ga", 0.8384, 0.6665, 0.5732], ["Ga", 0.8339, 0.1695, 0.5725], ["N", 0.1684, 0.6702, 0.5556], ["N", 0.3331, 0.0053, 0.5572], ["N", 0.1629, 0.1631, 0.5565], ["N", 0.3343, 0.5026, 0.5565], ["N", 0.5009, 0.8353, 0.5567], ["N", 0.5014, 0.3402, 0.557], ["N", 0.6698, 0.6691, 0.5581], ["N", 0.8323, 0.0008, 0.5588], ["N", 0.6676, 0.1712, 0.5577], ["N", 0.8352, 0.4975, 0.558], ["N", 0.0013, 0.8337, 0.5573], ["N", 0.0017, 0.3364, 0.5573], ["Ga", 0.1657, 0.667, 0.5167], ["Ga", 0.3313, 0.0007, 0.517], ["Ga", 0.1655, 0.1632, 0.517], ["Ga", 0.3354, 0.501, 0.5164], ["Ga", 0.5014, 0.8332, 0.5165], ["Ga", 0.501, 0.3346, 0.518], ["Ga", 0.6683, 0.6669, 0.5183], ["Ga", 0.834, 0.0001, 0.5188], ["Ga", 0.6691, 0.1703, 0.5176], ["Ga", 0.8328, 0.5, 0.5186], ["Ga", 0.9989, 0.8329, 0.5182], ["Ga", 0.9983, 0.3338, 0.517], ["N", 0.0, 0.5, 0.5043], ["N", 0.1667, 0.8333, 0.5043], ["N", 0.0, 0.0, 0.5043], ["N", 0.1667, 0.3333, 0.5043], ["N", 0.3333, 0.6667, 0.5043], ["N", 0.3333, 0.1667, 0.5043], ["N", 0.5, 0.5, 0.5043], ["N", 0.6667, 0.8333, 0.5043], ["N", 0.5, 0.0, 0.5043], ["N", 0.6667, 0.3333, 0.5043], ["N", 0.8333, 0.6667, 0.5043], ["N", 0.8333, 0.1667, 0.5043], ["Ga", 0.0, 0.5, 0.4645], ["Ga", 0.1667, 0.8333, 0.4645], ["Ga", 0.0, 0.0, 0.4645], ["Ga", 0.1667, 0.3333, 0.4645], ["Ga", 0.3333, 0.6667, 0.4645], ["Ga", 0.3333, 0.1667, 0.4645], ["Ga", 0.5, 0.5, 0.4645], ["Ga", 0.6667, 0.8333, 0.4645], ["Ga", 0.5, 0.0, 0.4645], ["Ga", 0.6667, 0.3333, 0.4645], ["Ga", 0.8333, 0.6667, 0.4645], ["Ga", 0.8333, 0.1667, 0.4645], ["N", 0.1667, 0.6667, 0.4515], ["N", 0.3333, 1.0, 0.4515], ["N", 0.1667, 0.1667, 0.4515], ["N", 0.3333, 0.5, 0.4515], ["N", 0.5, 0.8333, 0.4515], ["N", 0.5, 0.3333, 0.4515], ["N", 0.6667, 0.6667, 0.4515], ["N", 0.8333, 1.0, 0.4515], ["N", 0.6667, 0.1667, 0.4515], ["N", 0.8333, 0.5, 0.4515], ["N", 0.0, 0.8333, 0.4515], ["N", 1.0, 0.3333, 0.4515], ["Ga", 0.1667, 0.6667, 0.4118], ["Ga", 0.3333, 1.0, 0.4118], ["Ga", 0.1667, 0.1667, 0.4118], ["Ga", 0.3333, 0.5, 0.4118], ["Ga", 0.5, 0.8333, 0.4118], ["Ga", 0.5, 0.3333, 0.4118], ["Ga", 0.6667, 0.6667, 0.4118], ["Ga", 0.8333, 1.0, 0.4118], ["Ga", 0.6667, 0.1667, 0.4118], ["Ga", 0.8333, 0.5, 0.4118], ["Ga", 0.0, 0.8333, 0.4118], ["Ga", 1.0, 0.3333, 0.4118], ["N", 0.0, 0.5, 0.3988], ["N", 0.1667, 0.8333, 0.3988], ["N", 0.0, 0.0, 0.3988], ["N", 0.1667, 0.3333, 0.3988], ["N", 0.3333, 0.6667, 0.3988], ["N", 0.3333, 0.1667, 0.3988], ["N", 0.5, 0.5, 0.3988], ["N", 0.6667, 0.8333, 0.3988], ["N", 0.5, 0.0, 0.3988], ["N", 0.6667, 0.3333, 0.3988], ["N", 0.8333, 0.6667, 0.3988], ["N", 0.8333, 0.1667, 0.3988], ["Ga", 0.0, 0.5, 0.359], ["Ga", 0.1667, 0.8333, 0.359], ["Ga", 0.0, 0.0, 0.359], ["Ga", 0.1667, 0.3333, 0.359], ["Ga", 0.3333, 0.6667, 0.359], ["Ga", 0.3333, 0.1667, 0.359], ["Ga", 0.5, 0.5, 0.359], ["Ga", 0.6667, 0.8333, 0.359], ["Ga", 0.5, 0.0, 0.359], ["Ga", 0.6667, 0.3333, 0.359], ["Ga", 0.8333, 0.6667, 0.359], ["Ga", 0.8333, 0.1667, 0.359], ["N", 0.1667, 0.6667, 0.346], ["N", 0.3333, 1.0, 0.346], ["N", 0.1667, 0.1667, 0.346], ["N", 0.3333, 0.5, 0.346], ["N", 0.5, 0.8333, 0.346], ["N", 0.5, 0.3333, 0.346], ["N", 0.6667, 0.6667, 0.346], ["N", 0.8333, 1.0, 0.346], ["N", 0.6667, 0.1667, 0.346], ["N", 0.8333, 0.5, 0.346], ["N", 0.0, 0.8333, 0.346], ["N", 1.0, 0.3333, 0.346], ["H", 0.3333, 1.0, 0.3253], ["H", 0.1667, 0.1667, 0.3253], ["H", 0.3333, 0.5, 0.3253], ["H", 0.5, 0.8333, 0.3253], ["H", 0.6667, 0.6667, 0.3253], ["H", 0.6667, 0.1667, 0.3253], ["H", 0.8333, 0.5, 0.3253], ["H", 0.0, 0.8333, 0.3253], ["H", 1.0, 0.3333, 0.3253], ["Ga", 0.9978, 0.5101, 0.999], ["Ga", 0.1747, 0.8341, 0.0077], ["Ga", 0.9999, 0.995, 0.9979], ["Ga", 0.1662, 0.334, 0.9973], ["Ga", 0.3379, 0.6621, 0.9958], ["Ga", 0.3313, 0.1718, 0.9974], ["Ga", 0.5169, 0.5009, 0.0008], ["Ga", 0.6623, 0.834, 0.997], ["Ga", 0.4942, 0.9946, 0.001], ["Ga", 0.6601, 0.3194, 0.9993], ["Ga", 0.8264, 0.6604, 0.0054], ["Ga", 0.8346, 0.1643, 0.0005], ["N", 0.1728, 0.6651, 0.0131], ["N", 0.3313, 0.0075, 0.0145], ["N", 0.1619, 0.1652, 0.0118], ["N", 0.3405, 0.497, 0.011], ["N", 0.4961, 0.8274, 0.0128], ["N", 0.5008, 0.3268, 0.0134], ["N", 0.6702, 0.6752, 0.0146], ["N", 0.8348, 0.9964, 0.012], ["N", 0.6654, 0.1595, 0.0137], ["N", 0.8247, 0.4921, 0.0131], ["N", 0.0, 0.8269, 0.013], ["N", 0.0011, 0.3405, 0.0115], ["Ga", 0.1685, 0.6642, 0.0531], ["Ga", 0.3356, 0.004, 0.0536], ["Ga", 0.1665, 0.1671, 0.0515], ["Ga", 0.3341, 0.4996, 0.0512], ["Ga", 0.4993, 0.8315, 0.0519], ["Ga", 0.4998, 0.3318, 0.0525], ["Ga", 0.6654, 0.6685, 0.0536], ["Ga", 0.8328, 0.9986, 0.0517], ["Ga", 0.6666, 0.1657, 0.0528], ["Ga", 0.8318, 0.497, 0.0531], ["Ga", 0.9994, 0.8342, 0.0537], ["Ga", 0.0008, 0.3341, 0.0517], ["N", 0.0, 0.5, 0.0658], ["N", 0.1667, 0.8333, 0.0658], ["N", 0.0, 0.0, 0.0658], ["N", 0.1667, 0.3333, 0.0658], ["N", 0.3333, 0.6667, 0.0658], ["N", 0.3333, 0.1667, 0.0658], ["N", 0.5, 0.5, 0.0658], ["N", 0.6667, 0.8333, 0.0658], ["N", 0.5, 0.0, 0.0658], ["N", 0.6667, 0.3333, 0.0658], ["N", 0.8333, 0.6667, 0.0658], ["N", 0.8333, 0.1667, 0.0658], ["Ga", 0.0, 0.5, 0.1055], ["Ga", 0.1667, 0.8333, 0.1055], ["Ga", 0.0, 0.0, 0.1055], ["Ga", 0.1667, 0.3333, 0.1055], ["Ga", 0.3333, 0.6667, 0.1055], ["Ga", 0.3333, 0.1667, 0.1055], ["Ga", 0.5, 0.5, 0.1055], ["Ga", 0.6667, 0.8333, 0.1055], ["Ga", 0.5, 0.0, 0.1055], ["Ga", 0.6667, 0.3333, 0.1055], ["Ga", 0.8333, 0.6667, 0.1055], ["Ga", 0.8333, 0.1667, 0.1055], ["N", 0.1667, 0.6667, 0.1185], ["N", 0.3333, 1.0, 0.1185], ["N", 0.1667, 0.1667, 0.1185], ["N", 0.3333, 0.5, 0.1185], ["N", 0.5, 0.8333, 0.1185], ["N", 0.5, 0.3333, 0.1185], ["N", 0.6667, 0.6667, 0.1185], ["N", 0.8333, 1.0, 0.1185], ["N", 0.6667, 0.1667, 0.1185], ["N", 0.8333, 0.5, 0.1185], ["N", 0.0, 0.8333, 0.1185], ["N", 1.0, 0.3333, 0.1185], ["Ga", 0.1667, 0.6667, 0.1583], ["Ga", 0.3333, 1.0, 0.1583], ["Ga", 0.1667, 0.1667, 0.1583], ["Ga", 0.3333, 0.5, 0.1583], ["Ga", 0.5, 0.8333, 0.1583], ["Ga", 0.5, 0.3333, 0.1583], ["Ga", 0.6667, 0.6667, 0.1583], ["Ga", 0.8333, 1.0, 0.1583], ["Ga", 0.6667, 0.1667, 0.1583], ["Ga", 0.8333, 0.5, 0.1583], ["Ga", 0.0, 0.8333, 0.1583], ["Ga", 1.0, 0.3333, 0.1583], ["N", 0.0, 0.5, 0.1713], ["N", 0.1667, 0.8333, 0.1713], ["N", 0.0, 0.0, 0.1713], ["N", 0.1667, 0.3333, 0.1713], ["N", 0.3333, 0.6667, 0.1713], ["N", 0.3333, 0.1667, 0.1713], ["N", 0.5, 0.5, 0.1713], ["N", 0.6667, 0.8333, 0.1713], ["N", 0.5, 0.0, 0.1713], ["N", 0.6667, 0.3333, 0.1713], ["N", 0.8333, 0.6667, 0.1713], ["N", 0.8333, 0.1667, 0.1713], ["Ga", 0.0, 0.5, 0.2111], ["Ga", 0.1667, 0.8333, 0.2111], ["Ga", 0.0, 0.0, 0.2111], ["Ga", 0.1667, 0.3333, 0.2111], ["Ga", 0.3333, 0.6667, 0.2111], ["Ga", 0.3333, 0.1667, 0.2111], ["Ga", 0.5, 0.5, 0.2111], ["Ga", 0.6667, 0.8333, 0.2111], ["Ga", 0.5, 0.0, 0.2111], ["Ga", 0.6667, 0.3333, 0.2111], ["Ga", 0.8333, 0.6667, 0.2111], ["Ga", 0.8333, 0.1667, 0.2111], ["N", 0.1667, 0.6667, 0.2241], ["N", 0.3333, 1.0, 0.2241], ["N", 0.1667, 0.1667, 0.2241], ["N", 0.3333, 0.5, 0.2241], ["N", 0.5, 0.8333, 0.2241], ["N", 0.5, 0.3333, 0.2241], ["N", 0.6667, 0.6667, 0.2241], ["N", 0.8333, 1.0, 0.2241], ["N", 0.6667, 0.1667, 0.2241], ["N", 0.8333, 0.5, 0.2241], ["N", 0.0, 0.8333, 0.2241], ["N", 1.0, 0.3333, 0.2241], ["H", 0.3333, 1.0, 0.2448], ["H", 0.1667, 0.1667, 0.2448], ["H", 0.3333, 0.5, 0.2448], ["H", 0.5, 0.8333, 0.2448], ["H", 0.6667, 0.6667, 0.2448], ["H", 0.6667, 0.1667, 0.2448], ["H", 0.8333, 0.5, 0.2448], ["H", 0.0, 0.8333, 0.2448], ["H", 1.0, 0.3333, 0.2448], ["Ca", 0.8683, 0.8032, 0.6406], ["Si", 0.9085, 0.4152, 0.8481], ["O", 0.7418, 0.7729, 0.6804], ["O", 0.3824, 0.9354, 0.8516], ["Ca", 0.0971, 0.481, 0.94], ["Ca", 0.2907, 0.6584, 0.8328], ["O", 0.914, 0.6549, 0.7806], ["O", 0.6671, 0.2773, 0.9617], ["O", 0.0037, 0.9811, 0.6098], ["O", 0.4755, 0.5349, 0.6074], ["Ca", 0.779, 0.6236, 0.8796], ["O", 0.6625, 0.2929, 0.7561], ["O", 0.164, 0.3402, 0.96], ["O", 0.9148, 0.1113, 0.6601], ["Si", 0.7518, 0.2126, 0.9439], ["Si", 0.5978, 0.8641, 0.7991], ["Si", 0.5021, 0.0852, 0.6777], ["O", 0.967, 0.0532, 0.9046], ["O", 0.3353, 0.2023, 0.9608], ["Si", 0.3046, 0.0129, 0.7255], ["O", 0.0485, 0.9635, 0.667], ["O", 0.262, 0.8795, 0.92], ["O", 0.3263, 0.2014, 0.6065], ["O", 0.9471, 0.3975, 0.6633], ["Ca", 0.7461, 0.4914, 0.9397], ["Si", 0.1915, 0.684, 0.6198], ["O", 0.4304, 0.1587, 0.6614], ["Ca", 0.4449, 0.2177, 0.7728], ["Ca", 0.939, 0.9015, 0.7131], ["Ca", 0.8584, 0.158, 0.8175], ["Ca", 0.5267, 0.1916, 0.8521], ["O", 0.0116, 0.8995, 0.8653], ["O", 0.8592, 0.9048, 0.7569], ["Ca", 0.1502, 0.7746, 0.7638], ["Si", 0.0554, 0.1132, 0.6713], ["Ca", 0.0673, 0.7916, 0.9436], ["O", 0.6406, 0.1857, 0.696], ["Ca", 0.8361, 0.467, 0.6329], ["O", 0.2026, 0.828, 0.8114], ["O", 0.9286, 0.3911, 0.8162], ["O", 0.4379, 0.1017, 0.8112], ["O", 0.1903, 0.6932, 0.6517], ["O", 0.9054, 0.5592, 0.8536], ["Si", 0.8484, 0.0435, 0.7606], ["Ca", 0.8922, 0.2409, 0.6987], ["O", 0.3924, 0.1678, 0.8925], ["O", 0.3662, 0.9853, 0.7538], ["O", 0.5758, 0.7178, 0.7899], ["O", 0.062, 0.5355, 0.6073], ["Ca", 0.4744, 0.3525, 0.6377], ["O", 0.4961, 0.6957, 0.8541], ["O", 0.9624, 0.1158, 0.8544], ["O", 0.8222, 0.5956, 0.6684], ["O", 0.0071, 0.9578, 0.9616], ["O", 0.8306, 0.1567, 0.9635], ["Ca", 0.6216, 0.3605, 0.7162], ["Ca", 0.6016, 0.079, 0.7415], ["O", 0.6192, 0.8127, 0.6087], ["Ca", 0.8892, 0.4399, 0.7713], ["O", 0.8032, 0.0865, 0.7329], ["O", 0.4495, 0.8605, 0.8052], ["O", 0.1443, 0.5606, 0.7658], ["Ca", 0.2944, 0.321, 0.7031], ["Ca", 0.4381, 0.1083, 0.9352], ["Si", 0.4294, 0.3323, 0.8897], ["O", 0.2588, 0.4572, 0.8231], ["Si", 0.9357, 0.9859, 0.874], ["Ca", 0.3773, 0.766, 0.6809], ["O", 0.7258, 0.6919, 0.8389], ["Ca", 0.4069, 0.4623, 0.9435], ["O", 0.7598, 0.8712, 0.8766], ["Ca", 0.2169, 0.0286, 0.6346], ["Ca", 0.0161, 0.5903, 0.6875], ["O", 0.641, 0.3421, 0.6096], ["Ca", 0.8155, 0.871, 0.9336], ["Ca", 0.1418, 0.1592, 0.9365], ["O", 0.528, 0.9778, 0.6595], ["O", 0.7583, 0.2703, 0.8564], ["Si", 0.4779, 0.6714, 0.6209], ["O", 0.0614, 0.1439, 0.7035], ["O", 0.8518, 0.6535, 0.6088], ["O", 0.7524, 0.6122, 0.7198], ["O", 0.4474, 0.3602, 0.8572], ["O", 0.1388, 0.9055, 0.7257], ["O", 0.8683, 0.3414, 0.9255], ["O", 0.386, 0.9746, 0.7009], ["Ca", 0.7321, 0.6714, 0.7637], ["O", 0.4332, 0.9655, 0.967], ["O", 0.5978, 0.5148, 0.9675], ["Ca", 0.0366, 0.3152, 0.6353], ["O", 0.2018, 0.8237, 0.6061], ["O", 0.219, 0.4286, 0.7308], ["O", 0.6384, 0.8223, 0.9605], ["O", 0.4214, 0.3946, 0.7818], ["O", 0.0256, 0.4059, 0.8679], ["O", 0.5535, 0.4751, 0.6835], ["Ca", 0.8451, 0.197, 0.8894], ["Ca", 0.7168, 0.017, 0.6375], ["O", 0.8661, 0.7038, 0.9212], ["O", 0.843, 0.1936, 0.6083], ["Si", 0.3651, 0.9391, 0.8187], ["O", 0.3356, 0.6777, 0.6065], ["O", 0.3687, 0.1833, 0.7244], ["O", 0.9773, 0.4415, 0.7249], ["O", 0.9936, 0.5764, 0.9646], ["O", 0.1932, 0.2443, 0.6571], ["O", 0.3208, 0.6329, 0.9585], ["Si", 0.6606, 0.7871, 0.8493], ["Ca", 0.2132, 0.3842, 0.778], ["O", 0.5716, 0.4392, 0.9067], ["Ca", 0.9577, 0.7344, 0.8223], ["Ca", 0.4849, 0.5115, 0.8197], ["Ca", 0.1804, 0.3295, 0.8589], ["O", 0.6915, 0.9162, 0.8279], ["O", 0.297, 0.3434, 0.9028], ["Si", 0.1453, 0.523, 0.7334], ["Si", 0.7087, 0.6163, 0.6876], ["Ca", 0.2277, 0.9373, 0.8802], ["O", 0.6963, 0.0002, 0.7798], ["Ca", 0.4634, 0.8429, 0.9377], ["O", 0.2168, 0.6619, 0.7143], ["O", 0.4556, 0.6647, 0.6521], ["O", 0.9682, 0.169, 0.7787], ["O", 0.6464, 0.0934, 0.9227]]}, "definitions": "The barrier for holes is the channel's valence edge less the insulator's, and that for electrons is the insulator's conduction edge less the channel's. By our own rule, the glass's valence edge passes over one filled level for every 20 anions, which in oxides usually puts it 0.2 to 0.7 eV under the highest, and with nitrogen can put it further. Its conduction edge passes over up to as many empty levels that are spread over fewer than ten atoms.", "run_times": ["r²SCAN and HSE06 on the channel's crystal (4 atoms): 11 s on 16 vCPUs (Intel Xeon).", "melt, quench and vibrations of the glass with PET-MAD, 6 runs (115 atoms): 1,193 to 2,113 s each on 4 vCPUs (Intel Xeon).", "r²SCAN relaxation of the glass in the DFT code, 6 runs (115 atoms): 186 to 749 s each on 16 vCPUs (AMD EPYC).", "levels of the glass in the DFT code, once with HSE06 and twice with dielectric-dependent PBE0, 6 runs (115 atoms): 310 to 515 s each on 16 vCPUs (AMD EPYC).", "melt and quench of the insulator on the channel with PET-MAD, 10 runs (292 atoms): 948 to 1,615 s each on 16 vCPUs (AMD EPYC, Intel Xeon).", "r²SCAN relaxation of the stack in the DFT code, 10 runs (382 atoms): 313 to 1,161 s each on 16 vCPUs (Intel Xeon)."]}